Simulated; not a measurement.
{"formula": "Al2SiO5", "space_group": "P-1", "property": "point defect", "of": {"defect": "interstitial H"}, "method": {"name": "DD-RSH-CAM supercell at one k-point, with the atoms relaxed from where r²SCAN left them after a search in PBEsol, and corrected for its size, with r²SCAN's changes of energy in a larger supercell of 224 atoms", "program": "VASP 6.6.1, with our DFT code for the band gap and the permittivities, and pydefect 0.10.1 for the correction", "known_error": "Hydrogen's levels were 0.13 eV from measured ones on average in eight semiconductors, though in wide gaps it came out deep where a shallow state is also seen; those tests had no larger supercell and no relaxation in the hybrid."}, "notes": ["Charges from +1 to −1 were calculated, in a supercell of 96 atoms whose images lie 9.6 Å apart. There, at one mean-value k-point, away from Γ, VASP relaxed 40 defect structures with PBEsol, and then, with r²SCAN, the best at each charge that the defect held. A relaxation stops, often at its first step in the second functional, once it is predicted to gain under 4 meV more in the first or 8 meV in the second, and that gain is counted. One that runs out of steps may have up to 50 meV left. The size correction (after Kumagai and Oba) uses a static permittivity of 7.7 to 8.3 by axis.", "Only its likeliest places were calculated, so a lower one may have been missed. Only the nearest neighbours are listed, so longer bonds may be left out.", "In our tests on nine oxides of Zn, Cd or main-group metals, DD-RSH-CAM's gap was always wider than the measured one, by 0.7 eV on average. So this gap may be too wide, and levels may lie nearer one edge or both than is given.", "The remaining notes are on the crystal's structure and ground state.", "The gap in r²SCAN is typically 20 to 30% too narrow, by our tests."], "structure": {"cell": {"a": 5.572, "b": 7.126, "c": 7.851, "alpha": 74, "beta": 89.98, "gamma": 78.88}, "sites": [["Al", "2i", 0.042, 0.3246, 0.296], ["Al", "2i", 0.1405, 0.9004, 0.3864], ["Al", "2i", 0.3357, 0.1115, 0.083], ["Al", "2i", 0.4504, 0.7028, 0.6988], ["Si", "2i", 0.2065, 0.7037, 0.065], ["Si", "2i", 0.3106, 0.2912, 0.6684], ["O", "2i", 0.0344, 0.2911, 0.0533], ["O", "2i", 0.0711, 0.2823, 0.5547], ["O", "2i", 0.1392, 0.8785, 0.6307], ["O", "2i", 0.1669, 0.8914, 0.1524], ["O", "2i", 0.2558, 0.4983, 0.2309], ["O", "2i", 0.2555, 0.501, 0.7249], ["O", "2i", 0.3192, 0.1223, 0.3151], ["O", "2i", 0.3711, 0.1094, 0.8532], ["O", "2i", 0.4352, 0.7167, 0.9354], ["O", "2i", 0.4549, 0.7249, 0.4546]], "relaxed_in": "r²SCAN", "starting_structure": "a measured one from the Crystallography Open Database"}, "values": {"host_band_gap_eV": 9.99, "stable_charges": [1, -1], "transition_levels": [{"charges": "+1/-1", "above_valence_band_eV": 6.54, "below_conduction_band_eV": 3.45}]}, "ground_state": {"method": "r²SCAN", "program": "our DFT code", "energy_above_hull_meV_per_atom": 0, "magnetic_order": "none"}, "notes_on_the_results": {"notes": ["VASP then relaxed the perfect cell and three of the defect's structures in DD-RSH-CAM, on the same lattice. The perfect cell's atoms moved by up to 0.03 Å, which gained 0.23 eV, and the defect's structures were given the same moves beforehand. The valence-band top is the perfect cell's highest level, moved by r²SCAN's step from its k-point to the true top. The gap of 9.99 eV is DD-RSH-CAM's by our DFT code on r²SCAN's structure, plus the 0.05 eV by which relaxing widened it at the cell's k-point. DD-RSH-CAM's share of exact exchange falls from 100% at short range to 34% at long range, which is the inverse of the crystal's electronic permittivity, and is half way between at 0.3 Å.", "With r²SCAN, VASP also relaxed the states that are stable or nearly so in a larger supercell, of 224 atoms whose images lie 13.2 Å apart, and corrected them likewise. That changed their energies by −0.03 eV at +1, 0.00 eV at 0 and −0.04 eV at −1. DD-RSH-CAM wasn't run in that cell, and its energies at those charges are given the same changes.", "As the Fermi level rises through the gap, the defect's charge goes from +1 to −1. (+1/−1) lies 6.54 eV above the valence-band top and 3.45 eV below the conduction-band bottom. It takes more than one electron at once (negative U), and there the charge 0 lies 1.62 eV higher.", "Counting from the valence-band top, the study from r²SCAN's energies, in HSE06's gap of 7.7 eV, has (+1/−1) at 4.89 eV. That puts (+1/−1) 2.81 eV below HSE06's conduction-band bottom.", "At a charge of +1, it has 1 O at 0.96 Å. At a charge of −1, it has 2 Si at 1.60 Å.", "The defect's own relaxation in DD-RSH-CAM gained 0.07 eV at +1, 0.02 eV at 0 and 0.01 eV at −1.", "From H₂ gas at 1000 K and 1 bar, whatever else that would form, H⁺ costs −3.76 eV with the Fermi level at the valence-band top."]}, "run_times": {"this_property": ["Our DFT code, r²SCAN DFPT permittivity and Born charges with their ground state (32 atoms, 36 k-points, further k-points of its own for the field's response): 20 s on 16 vCPUs (AMD EPYC).", "Our DFT code, RPA@r²SCAN dielectric matrix at one q-point with its ground state (32 atoms, 2 k-points, 1,225 empty bands, 150 eV screening cutoff): 26 s on 16 vCPUs (AMD EPYC).", "Our DFT code, DD-RSH-CAM single point (32 atoms, 24 k-points): 87 s on 16 vCPUs (AMD EPYC).", "Our DFT code, DD-RSH-CAM's screened stand-in single point with band energies (32 atoms, 24 k-points, bands at 5 k-points): 2.0 min on 16 vCPUs (AMD EPYC).", "Our DFT code, r²SCAN single point (32 atoms, 36 k-points): 6 s on 16 vCPUs (AMD EPYC).", "Our DFT code, HSE06 single point with band energies (32 atoms, 24 k-points, bands at 5 k-points): 2.2 min on 16 vCPUs (AMD EPYC).", "Our DFT code, r²SCAN single point with band energies (32 atoms, 72 k-points, bands at 4 k-points): 13 s on 16 vCPUs (AMD EPYC).", "Our DFT code, r²SCAN DFPT Γ-point phonons, permittivity and Born charges with their ground state (32 atoms, 36 k-points, further k-points of its own for the field's response): 88 s on 16 vCPUs (AMD EPYC).", "pydefect, finite-size charge corrections, 43 runs: 2 to 4 s each on 4 vCPUs, summing to 1.8 min.", "Its runs, timed or not, include those on the perfect crystal, and the semilocal search for the defect's structures."]}}